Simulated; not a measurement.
{"formula": "Y2AgO2", "space_group": "I4/mmm", "property": "optical response and colour of a metal", "method": {"name": "r²SCAN", "program": "dft", "known_error": "In our tests on 21 metals, its reflectance near 633 nm missed the measured one by 4 percentage points in the median, but by 19 to 28 in copper, TiN and AuAl₂, and in an earlier test by 38 in VN."}, "notes": ["The spectrum is that of independent particles, without local fields or spin–orbit coupling. The free electrons' damping isn't calculated, but taken as 0.1 eV. The transitions between bands are smeared by 0.1 eV, and their lifetimes, which would smooth peaks and dips, are left out.", "A reflectance is a flat surface's at normal incidence, and the colour is that of its mirror reflection in daylight. They and ε are means over polarisations. The film is free-standing and has that mean ε, and the sunlight is AM1.5G. The sphere is far smaller than the wavelength, and a value for a range is a mean over photon energy. The dip is the lowest clear local minimum from 390 to 750 nm, and its place is only rough.", "r²SCAN puts the filled d bands of Ag too high, so any transitions from them begin too low, in a true metal by some tenths of an eV.", "The lowest plasmon is taken as the first energy at which ε₁ rises through zero with an ε₂ under 2, or under 5 if that zero is sharp. The strongest peak of energy loss can lie far higher. Over 8 eV ε₁ often grazes zero, so the plasmon can be many eV wide, and another zero could have counted. Its energy hasn't been tested against measurement."], "values": {"unscreened_plasma_energy_of_free_electrons_eV": 3.96, "least_unscreened_plasma_energy_over_polarisations_eV": 0.66, "polarisation_of_plasmon_and_onset": "across c", "lowest_plasmon_eV": 13.06, "interband_onset_eV": null, "reflectance_percent": {"450 nm": 28, "550 nm": 21, "633 nm": 33, "650 nm": 39}, "permittivity_at_633_nm": {"ε1": 1.6, "ε2": 2.1}, "dip_in_reflectance": {"wavelength_nm": 550, "reflectance_percent": 21}, "interband_ε2": {"0.5 eV": 13, "0.75 eV": 9.2, "1 eV": 3.5, "1.25 eV": 1.8, "1.5 eV": 2.1, "2 eV": 2.0, "3 eV": 2.6, "5 eV": 3.1}, "colour_CIELAB": {"L*": 56, "a*": 10, "b*": -7, "C*": 12}, "sunlight_absorbed_by_an_opaque_piece_percent": 54, "daylight_through_a_10_nm_film_percent": 74, "width_of_hyperbolic_range_eV": 1.59, "absorption_of_a_small_sphere_in_water_um2_per_um3": {"400 to 700 nm": 30, "700 to 1350 nm": 15}, "mean_interband_ε2_from_800_to_2500_nm": 5.4}, "structure": {"cell": {"a": 3.905, "c": 11.931}, "sites": [["Ag", "2a", 0, 0, 0], ["Y", "4e", 0, 0, 0.3405], ["O", "4d", 0, 0.5, 0.25]], "relaxed_in": "r²SCAN", "starting_structure": "a calculated one from the Alexandria database"}, "ground_state": {"method": "r²SCAN", "program": "dft", "energy_above_hull_meV_per_atom": 41, "magnetic_order": "none"}, "notes_on_the_results": {"notes": ["The free electrons' plasma energy is 3.96 eV (4.8 across c and 0.7 along c). The plasmon is given for light polarised across c, where the crystal conducts best. That polarisation's ε₁ first rises through zero at 2.11 eV, but with an ε₂ of 2.6 that is too damped to count as a plasmon. With such a loss a zero counts only if its width is under a fifth of its energy, and this one's width is 0.81 eV. The lowest zero that is sharp, or has little loss, is the plasmon at 13.06 eV. By axis, the lowest plasmons are: none under 8 eV (a zero at 2.11 eV is too damped) across c and 6.33 eV (a zero at 0.22 eV is too damped) along c.", "Up to 8 eV, the mean ε₂ of the transitions between bands has local peaks of 13 at 0.6 eV, 3.5 at 2.5 eV, 5.8 at 4.1 eV and 5.1 at 5.9 eV. For light polarised across c, the ε₂ of the transitions between bands is already over 1 at 0.3 eV, the lowest energy that is looked at, so no onset is given. A clear window, in which it stays under 1 just above the plasmon, is looked for only where the plasmon lies under 5 eV.", "At 633 nm, by axis, ε is −1.3 + 2.1i across c and 7.3 + 2.2i along c. Depending on the polarisation, it reflects 38% across c and 22% along c, a contrast of 16 points.", "Between 0.5 and 5 eV, a small sphere of it in water absorbs with its most prominent peak at 1.80 eV, where its cross-section for each volume is 60 μm² per μm³ and ε is −3.2 + 2.2i for the polarisation that absorbs most. The sphere's plasmon needs ε₁ near −3.5 and a small ε₂.", "From 0.3 eV, the lowest energy that is looked at, to 1.89 eV the crystal is hyperbolic: ε₁ is negative for one polarisation and positive for another, and in both larger in size than ε₂. The loss matters least at 1.20 eV, where ε is −15 + 4.0i across c and 8.4 + 0.42i along c. Its upper end is set by the negative ε₁, and just beyond it ε is −2.0 + 2.0i across c."]}, "run_times": {"this_property": ["r²SCAN single point with independent-particle optics (5 atoms, 800 k-points, 400-point k-mesh for the optics, 66 bands, k·p interpolation between the k-points): 23 s on 4 vCPUs (AMD EPYC)."]}}